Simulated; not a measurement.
{"title": "On InF₃(01-12), one In atom takes 2 acnac in exchange for the surface's halide", "sort": "ligand exchange", "process": "A model of a step in thermal atomic layer etching. Materials and reagents are varied systematically, so this pair needn't be a known or workable etch.", "surface": "InF₃(01-12). The reacting atom is one of the top In atoms, chosen for its low coordination. It starts with 6 F as neighbours, of which no F is terminal.", "notation": "Each energy is that of its equation's right side less the left, so it's negative where energy is released. What isn't in square brackets is a gas. acnac is 4-iminopent-2-en-2-olate.", "series": [{"series": "On fluorides and fluorinated surfaces, a metal atom takes 2 acnac in exchange for the surface's halide", "what_changes": "the surface", "here": "InF₃(01-12)"}, {"series": "On InF₃(01-12), one In atom takes 2 of an anionic ligand in exchange for the surface's halide", "what_changes": "the ligand", "here": "acnac"}, {"series": "On InF₃(01-12), one In atom takes one acnac after another", "what_changes": "their number", "here": 2}], "method": {"slab": "The slab was cut from the crystal, at r²SCAN+rVV10's lattice, as a stoichiometric and nonpolar one whose ending the learned potential PET-MAD chose. Both its sides were relaxed in r²SCAN+rVV10 before its lowest atoms were held. As it relaxed, the face rebuilt itself, so that its top octahedra share edges in pairs, and none has a terminal F. For this record DFT relaxed all but the 24 held atoms of the slab's 96 (In₂₄F₇₂), in a periodic cell of 11.46 by 11.74 Å at 61° (1.17 nm²) that is 30 Å high.", "dft": "Plane-wave PAW DFT in our DFT code, with a cutoff of 570 eV (around which the plane waves fade out), the Γ point alone, Gaussian smearing of 0.02 eV and a dipole correction. Each gas is one molecule in a box, at the same cutoff. Structures were converged on r²SCAN+rVV10's own forces, to 0.03 eV/Å unless a doubt says otherwise, by our optimiser, in which a learned potential only chooses the next point. Each energy is then a single point with a search for lower electronic states, magnetic ones included. The values in HSE06-D3(BJ), rev-vdW-DF2, RPBE and ωB97M-V are such single points on r²SCAN+rVV10's structures, and not those methods' own minima or saddles. RPBE has no dispersion term, so can put a state that dispersion binds, as it does a large adsorbed molecule, far too high.", "search": "Each changed surface was searched with the potential PET-MAD-S 1.6, learned from r²SCAN without spin, with D3(BJ) added, in 144 to 576 relaxations from random starts, short hot dynamics, ligands placed anew and hops of anions. Only forms in which every ligand is whole and bonded to the reacting atom, and no other metal atom has moved by over 1.6 Å, were counted. Those counts include a deeper search, from new starts and with more moves of anions, for the surface with 2 acnac on its In atom and 2 F fewer and the surface without its In atom and 3 F. The vacancy was also searched without the limit on moves, which found nothing over 0.1 eV below the given form. More starts were then made from these states' forms and their relatives' (with other ligands, or more or fewer, on this slab or a like one), and most were first relaxed and ranked with a second learned potential. Such a start led DFT to the given form of [the surface without its In atom and 3 F]. This record's counts and times leave out that ranking, and the starts that weren't kept. Molecules' shapes and spins were searched with the learned potential OrbMol-v2. DFT relaxed the lowest one or few of each, and its own lowest is given. A lower form may exist.", "crystal": "The bulk crystal is InF₃ in the space group R-3c, relaxed in r²SCAN+rVV10, with a 5×5×5 mesh of k-points."}, "known_errors": ["This sort missed our check against the temperatures at which chlorosilanes and TiCl₄ begin to etch fluoride powders, which tests only an order. Over 17 cases, the energy of an atom's whole removal from one flat face in r²SCAN+rVV10 put 28 of 38 like pairs (74%) in the measured order, where the mark was 75% and chance gives 50%. Those cases rest on seven slabs, and no other ligand or sort of surface was tested.", "A search with twice the effort and another seed led DFT to a form of one of the changed surfaces over 0.1 eV lower in 11 of 46 repeated cases (by up to 1.33 eV). Those repeats were made without any deeper search. On halides, slabs with 1.5 to 2.1 times the atoms changed 12 cases' energies by 0.076 eV on average (2.1% of their mean size), and by at most 0.22. VASP, on the same structures and where it found the same total moments, changed 26 cases' energies by 0.035 eV on average (1.3% of their mean size), and by at most 0.18. A finer k-mesh changed 24 cases' energies by 0.007 eV on average (0.2% of their mean size), and by at most 0.08.", "With two or more ligands on the atom, one search alone can miss a far lower form. ", "Molecules and crystals passed our check of the changes between like cases, against measured or tabulated enthalpies, which include the vibrations that these energies lack. r²SCAN+rVV10's mean errors, with their shares of the enthalpies' mean size, were 0.17 eV (5%) for 19 sublimations of halides, 0.10 eV (9%) for 13 gaseous dimers and adducts, 0.31 eV (33%) for 9 gas reactions that each exchange two to four F for Cl (half of it from InF₃ alone) and 0.33 eV (35%) for 4 reactions that form gaseous acetylacetonates. In the first two groups its values mostly lie above the enthalpies. On r²SCAN+rVV10's structures the four shares were 4, 8, 50 and 52% in HSE06-D3(BJ); 11, 10, 39 and 46% in rev-vdW-DF2; 43, 42, 41 and 53% in RPBE; 4, 5, 35 and 24% in ωB97M-V.", "Energies are electronic ones, extrapolated to no smearing, with no zero-point, thermal or entropy terms and no spin–orbit coupling. They hold for this slab and coverage, and the slab's size wasn't varied for this case.", "These are differences between minima. No barrier was calculated, nor any decomposition of the ligands, and each gas is the one written molecule, though some would condense or form larger ones."], "doubts": ["Some of these results are doubtful; see the notes after them."], "values": [{"quantity": "energy to take up the last ligand from its acid", "definition": "[the surface with 1 acnac on its In atom and 1 F fewer] + Hacnac → [the surface with 2 acnac on its In atom and 2 F fewer] + HF", "eV": {"r²SCAN+rVV10": -0.09, "HSE06-D3(BJ)": -0.16, "rev-vdW-DF2": -0.07, "RPBE": 1.04, "ωB97M-V": -0.16}, "agreement": "The 4 methods with dispersion agree on the sign, and span 0.09 eV. RPBE, without dispersion, has the opposite sign to r²SCAN+rVV10."}, {"quantity": "energy for the atom to leave with its ligands", "definition": "[the surface with 2 acnac on its In atom and 2 F fewer] → [the surface without its In atom and 3 F] + InF(acnac)₂", "eV": {"r²SCAN+rVV10": 4.11, "HSE06-D3(BJ)": 3.75, "rev-vdW-DF2": 3.29, "RPBE": 0.54, "ωB97M-V": 4.01}, "agreement": "The 4 methods with dispersion agree on the sign, and span 0.82 eV, or 20% of r²SCAN+rVV10's value. RPBE, without dispersion, has the same sign as r²SCAN+rVV10."}, {"quantity": "energy for the atom to leave as its plain halide", "definition": "[the starting surface] → [the surface without its In atom and 3 F] + InF₃", "eV": {"r²SCAN+rVV10": 4.86, "HSE06-D3(BJ)": 4.41, "rev-vdW-DF2": 3.85, "RPBE": 2.49, "ωB97M-V": 4.68}, "agreement": "The 4 methods with dispersion agree on the sign, and span 1.01 eV, or 21% of r²SCAN+rVV10's value. RPBE, without dispersion, has the same sign as r²SCAN+rVV10."}, {"quantity": "energy of the whole removal from this site", "definition": "[the starting surface] + 2 Hacnac → [the surface without its In atom and 3 F] + InF(acnac)₂ + 2 HF", "eV": {"r²SCAN+rVV10": 3.56, "HSE06-D3(BJ)": 3.11, "rev-vdW-DF2": 2.81, "RPBE": 1.88, "ωB97M-V": 3.33}, "agreement": "The 4 methods with dispersion agree on the sign, and span 0.75 eV, or 21% of r²SCAN+rVV10's value. RPBE, without dispersion, has the same sign as r²SCAN+rVV10."}, {"quantity": "energy of the whole removal from the bulk crystal", "definition": "[one In atom's share of the bulk crystal] + 2 Hacnac → InF(acnac)₂ + 2 HF", "eV": {"r²SCAN+rVV10": 2.37, "HSE06-D3(BJ)": 2.03, "rev-vdW-DF2": 1.9, "RPBE": 1.33, "ωB97M-V": 2.16}, "agreement": "The 4 methods with dispersion agree on the sign, and span 0.47 eV, or 20% of r²SCAN+rVV10's value. RPBE, without dispersion, has the same sign as r²SCAN+rVV10."}], "notes": ["In the search for the surface with 2 acnac on its In atom and 2 F fewer, the learned potential met a form 0.21 eV below its own lowest, in which a ligand was no longer bonded to the reacting atom, and which DFT didn't calculate. That form was passed over, so the state may be metastable.", "With 2 acnac, 1 of the surface's own F has gone to a new site, and that state's energy includes this, on which the methods can differ much."], "states": {"about": "All of these are r²SCAN+rVV10's, unless a key names another method. An atom's number is its place in the cell, and a bonded neighbour is any atom within about 1.3 times the sum of the covalent radii. A slab's gap and edges are those of the whole thin slab at its k-points, surface states and underside included, so they aren't the material's own. Where a molecule has no bound empty level, its LUMO is a state of its box. The dipole is the whole cell's, and is positive where its positive end is on top. Numbers differ from state to state. Positions are those of the reacting atom, its ligands and their bonded neighbours, or of the atoms around a vacancy, with the vacuum along +z.", "each": [{"state": "the starting surface", "formula": "In₂₄F₇₂", "bonded_neighbours_Å": {"In22": "F41 2.08, F42 2.08, F74 2.09, F86 2.09, F88 2.10, F91 2.13"}, "bonds_that_tie_it_to_the_surface_Å": {"In22": [2.08, 2.08, 2.09, 2.09, 2.1, 2.13]}, "bader_charges_e": {"In22": 2.23}, "gap_eV": {"r²SCAN+rVV10": 4.75, "HSE06-D3(BJ)": 6.19}, "band_edges_from_the_vacuum_eV": {"r²SCAN+rVV10": {"highest_filled": -9.62, "lowest_empty": -4.87}, "HSE06-D3(BJ)": {"highest_filled": -10.73, "lowest_empty": -4.55}}, "dipole_e_Å": -0.01, "positions_Å": "In22 2.01 -0.08 14.93; F41 0.46 1.10 15.64; F42 1.37 0.62 13.08; F74 3.32 1.38 15.64; F86 3.42 -1.03 13.72; F88 0.45 -1.48 14.90; F91 3.22 -1.28 16.20"}, {"state": "the surface with 1 acnac on its In atom and 1 F fewer", "formula": "In₂₄C₅H₈NOF₇₁", "other_starts_relaxed_by_dft_lie_higher_by_eV": [0.11, 0.23, 0.25], "bonded_neighbours_Å": {"In22": "F42 2.05, F85 2.07, F41 2.08, F87 2.11, F74 2.14, O96 2.12"}, "bonds_that_tie_it_to_the_surface_Å": {"In22": [2.05, 2.07, 2.08, 2.11, 2.14]}, "ligands'_bonds_to_metal_atoms_Å": ["acnac: O96–In22 2.12, O96–In24 2.49, N102–In24 2.15"], "rise_from_its_starting_place_Å": -0.01, "bader_charges_e": {"In22": 2.2, "O96": -1.24, "N102": -1.28, "sum over the ligands": -0.52}, "gap_eV": {"r²SCAN+rVV10": 2.11, "HSE06-D3(BJ)": 2.9}, "dipole_e_Å": 0.78}, {"state": "the surface with 2 acnac on its In atom and 2 F fewer", "formula": "In₂₄C₁₀H₁₆N₂O₂F₇₀", "other_starts_relaxed_by_dft_lie_higher_by_eV": [0.01, 0.2, 0.2], "bonded_neighbours_Å": {"In22": "F42 2.07, F84 2.09, F41 2.09, F86 2.09, O110 2.10, O95 2.25"}, "bonds_that_tie_it_to_the_surface_Å": {"In22": [2.07, 2.09, 2.09, 2.09]}, "ligands'_bonds_to_metal_atoms_Å": ["acnac: O95–In20 2.28, O95–In22 2.25, N101–In20 2.11", "acnac: O110–In22 2.10, N116–In24 2.15"], "rise_from_its_starting_place_Å": 0.13, "bader_charges_e": {"In22": 2.18, "O95": -1.24, "N101": -1.35, "O110": -1.25, "N116": -1.26, "sum over the ligands": -1.05}, "gap_eV": {"r²SCAN+rVV10": 1.93, "HSE06-D3(BJ)": 2.71}, "band_edges_from_the_vacuum_eV": {"r²SCAN+rVV10": {"highest_filled": -5.26, "lowest_empty": -3.33}, "HSE06-D3(BJ)": {"highest_filled": -5.7, "lowest_empty": -2.99}}, "dipole_e_Å": 0.93, "positions_Å": "In20 4.69 2.36 15.05; In22 1.77 -0.14 15.06; In24 4.61 -2.36 15.06; F41 -0.02 0.90 15.38; F42 1.47 0.55 13.13; F84 3.66 -0.64 14.32; F86 0.37 -1.67 14.80; O95 2.87 1.53 16.12; C96 2.49 1.98 17.30; C97 1.33 1.33 17.98; C98 3.12 2.97 18.03; C99 4.41 3.54 17.86; C100 4.87 4.49 18.93; N101 5.20 3.27 16.88; H102 0.55 1.01 17.29; H103 1.70 0.45 18.52; H104 0.88 2.01 18.70; H105 2.62 3.24 18.94; H106 4.77 4.05 19.92; H107 5.91 4.79 18.76; H108 4.24 5.39 18.91; H109 6.12 3.72 16.94; O110 2.62 -1.20 16.66; C111 2.29 -1.97 17.64; C112 0.85 -2.23 17.92; C113 3.27 -2.56 18.43; C114 4.66 -2.53 18.20; C115 5.54 -3.09 19.28; N116 5.24 -2.10 17.09; H117 0.68 -2.50 18.96; H118 0.22 -1.38 17.64; H119 0.55 -3.09 17.30; H120 2.93 -3.11 19.30; H121 5.59 -4.18 19.16; H122 6.55 -2.70 19.21; H123 5.14 -2.88 20.27; H124 6.25 -2.21 17.13"}, {"state": "Hacnac", "formula": "C₅H₉NO", "bonded_neighbours_Å": {"H1": "N8 1.02"}, "bader_charges_e": {"H1": 0.51, "O2": -1.21, "N8": -1.28}}, {"state": "HF", "formula": "HF", "bonded_neighbours_Å": {"H1": "F2 0.92"}, "bader_charges_e": {"H1": 0.72, "F2": -0.72}}, {"state": "the surface without its In atom and 3 F", "formula": "In₂₃F₆₉", "other_starts_relaxed_by_dft_lie_higher_by_eV": [0.22, 0.49, 0.71, 0.75], "bonded_neighbours_Å": {"F41": "In21 2.05, In8 2.10", "In21": "F40 1.93, F34 2.05, F41 2.05, F81 2.09, F69 2.09", "F40": "In21 1.93", "F84": "In9 2.07, In23 2.17", "F72": "In20 2.10, In17 2.14", "In23": "F59 2.07, F75 2.09, F68 2.10, F87 2.10, F74 2.15, F84 2.17", "F87": "In23 2.10, In9 2.14", "In9": "F84 2.07, F77 2.09, F82 2.10, F88 2.10, F43 2.10, F87 2.14"}, "gap_eV": {"r²SCAN+rVV10": 3.93, "HSE06-D3(BJ)": 5.39}, "dipole_e_Å": -0.36, "positions_Å": "In9 -5.19 -0.58 14.92; In21 -0.12 1.24 14.42; In23 -7.16 -3.26 14.96; F40 -0.06 1.31 16.34; F41 1.30 0.51 13.12; F72 3.00 3.24 15.85; F84 -6.94 -1.30 14.07; F87 -6.02 -2.05 16.24"}, {"state": "InF(acnac)₂", "formula": "InC₁₀H₁₆N₂O₂F", "other_starts_relaxed_by_dft_lie_higher_by_eV": [0.16], "bonded_neighbours_Å": {"In1": "F2 1.97, N24 2.13, N9 2.13, O3 2.16, O18 2.16"}, "bader_charges_e": {"In1": 1.98, "F2": -0.76, "O3": -1.25, "N9": -1.3, "O18": -1.25, "N24": -1.3}, "homo_lumo_gap_eV": {"r²SCAN+rVV10": 3.54, "HSE06-D3(BJ)": 4.32}, "positions_Å": "In1 9.24 10.54 10.35; F2 8.15 11.68 11.54; O3 9.12 11.63 8.49; C4 9.98 12.46 8.03; C5 9.51 13.24 6.83; C6 11.27 12.67 8.51; C7 11.89 12.01 9.59; C8 13.33 12.33 9.85; N9 11.30 11.11 10.35; H10 9.21 12.55 6.04; H11 8.62 13.81 7.11; H12 10.27 13.92 6.45; H13 11.87 13.40 7.99; H14 13.51 13.40 9.75; H15 13.64 12.01 10.84; H16 13.96 11.83 9.11; H17 11.90 10.73 11.07; O18 9.83 8.97 11.72; C19 9.28 7.83 11.87; C20 9.75 7.05 13.07; C21 8.32 7.26 11.02; C22 7.80 7.82 9.84; C23 6.86 6.98 9.02; N24 8.10 9.02 9.39; H25 9.54 7.63 13.97; H26 9.28 6.07 13.14; H27 10.83 6.93 13.01; H28 7.97 6.28 11.28; H29 6.45 6.16 9.60; H30 6.04 7.59 8.63; H31 7.40 6.56 8.17; H32 7.64 9.26 8.52"}, {"state": "InF₃", "formula": "InF₃", "bonded_neighbours_Å": {"In1": "F4 1.92, F3 1.92, F2 1.92"}, "bader_charges_e": {"In1": 2.05, "F4": -0.68}}]}, "notes_on_the_results": {"doubts": ["In the surface with 2 acnac on its In atom and 2 F fewer the ligands come within 2.8 Å of their periodic images, so its energy is that of a crowded layer."]}, "run_times": ["r²SCAN+rVV10 relaxation in our DFT code, with the learned potential PET-MAD choosing the steps, 19 runs (92 to 124 atoms): 27 to 193 s each on 16 vCPUs (AMD EPYC, AMD EPYC 9755, Intel Xeon).", "r²SCAN+rVV10 single point in our DFT code, with a search for lower electronic states, 19 runs (92 to 124 atoms): 34 to 215 s each on 16 vCPUs (AMD EPYC, AMD EPYC 9755, Intel Xeon, Intel Xeon 6975P-C).", "search for low forms with the learned potential PET-MAD and D3(BJ), 7 runs (92 to 124 atoms): 1,733 to 3,826 s each on 16 vCPUs (AMD EPYC).", "search for low forms with the learned potential PET-MAD and D3(BJ) (96 atoms): 1,426 s on 32 vCPUs (AMD EPYC).", "rev-vdW-DF2 single point in our DFT code, with a search for lower electronic states, 5 runs (92 to 124 atoms): 29 to 90 s each on 16 vCPUs (AMD EPYC, AMD EPYC 9755, Intel Xeon 6975P-C).", "RPBE single point in our DFT code, with a search for lower electronic states, 5 runs (92 to 124 atoms): 19 to 54 s each on 16 vCPUs (AMD EPYC, AMD EPYC 9755, Intel Xeon).", "HSE06-D3(BJ) single point in our DFT code, with a search for lower electronic states, 2 runs (92 to 96 atoms): 15 s each on one H200.", "ωB97M-V single point in our DFT code, with a search for lower electronic states, 2 runs (92 to 96 atoms): 20 to 52 s each on one H200.", "HSE06-D3(BJ) single point in our DFT code, with a search for lower electronic states, 3 runs (92 to 124 atoms): 12 to 16 s each on one H100.", "ωB97M-V single point in our DFT code, with a search for lower electronic states, 3 runs (92 to 124 atoms): 25 to 44 s each on one H100.", "search for a molecule's low forms with the learned potential OrbMol-v2, 4 runs (2 to 32 atoms): 16 to 348 s each on 8 vCPUs (AMD EPYC, Intel Xeon).", "r²SCAN+rVV10 relaxation of a molecule in our DFT code, with the learned potential OrbMol-v2 choosing the steps, 5 runs (2 to 32 atoms): 12 to 138 s each on 16 vCPUs (AMD EPYC, Intel Xeon).", "r²SCAN+rVV10 single point of a molecule in our DFT code, with a search for lower electronic states, 3 runs (2 to 16 atoms): 32 to 53 s each on 8 vCPUs (AMD EPYC).", "rev-vdW-DF2 single point of a molecule in our DFT code, with a search for lower electronic states, 3 runs (2 to 16 atoms): 18 to 33 s each on 8 vCPUs (AMD EPYC).", "RPBE single point of a molecule in our DFT code, with a search for lower electronic states, 3 runs (2 to 16 atoms): 9 to 18 s each on 8 vCPUs (AMD EPYC).", "HSE06-D3(BJ) single point of a molecule in our DFT code, with a search for lower electronic states (16 atoms): 19 s on one H200.", "ωB97M-V single point of a molecule in our DFT code, with a search for lower electronic states (16 atoms): 20 s on one H200.", "HSE06-D3(BJ) single point of a molecule in our DFT code, with a search for lower electronic states, 2 runs (2 to 4 atoms): 19 to 23 s each on 8 vCPUs (AMD EPYC).", "ωB97M-V single point of a molecule in our DFT code, with a search for lower electronic states, 2 runs (2 to 4 atoms): 58 to 66 s each on 8 vCPUs (AMD EPYC).", "r²SCAN+rVV10 single point of a molecule in our DFT code, with a search for lower electronic states, 2 runs (32 atoms): 131 to 163 s each on 16 vCPUs (AMD EPYC 9755, Intel Xeon).", "rev-vdW-DF2 single point of a molecule in our DFT code, with a search for lower electronic states (32 atoms): 125 s on 16 vCPUs (Intel Xeon).", "RPBE single point of a molecule in our DFT code, with a search for lower electronic states (32 atoms): 24 s on 16 vCPUs (AMD EPYC).", "HSE06-D3(BJ) single point of a molecule in our DFT code, with a search for lower electronic states (32 atoms): 136 s on 16 vCPUs (AMD EPYC).", "a run of our DFT code that needed more memory (32 atoms): 129 s on 16 vCPUs (AMD EPYC).", "ωB97M-V single point of a molecule in our DFT code, with a search for lower electronic states (32 atoms): 34 s on one H100.", "r²SCAN+rVV10 single point of the bulk crystal in our DFT code, with a search for lower electronic states (8 atoms): 4 s on 16 vCPUs (AMD EPYC).", "rev-vdW-DF2 single point of the bulk crystal in our DFT code, with a search for lower electronic states (8 atoms): 5 s on 16 vCPUs (AMD EPYC).", "RPBE single point of the bulk crystal in our DFT code, with a search for lower electronic states (8 atoms): 4 s on 16 vCPUs (AMD EPYC).", "HSE06-D3(BJ) single point of the bulk crystal in our DFT code, with a search for lower electronic states (8 atoms): 83 s on 16 vCPUs (AMD EPYC).", "ωB97M-V single point of the bulk crystal in our DFT code, with a search for lower electronic states (8 atoms): 22 s on one H200."]}